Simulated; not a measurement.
{"material": "Al0.75Sc0.25N with Y on 16.7% of the cation sites, as a (0001) film at -1% biaxial strain", "wanted": "its permittivity, stiffness and piezoelectric constants", "series": ["Wurtzites with 8 Y on cation sites, in a cell of 48 formula units, as a film at -1% strain: the host changes", "Al0.75Sc0.25N with 8 X on cation sites, in a cell of 48 formula units, as a film at -1% strain: the element X changes", "Al0.75Sc0.25N with n Y on cation sites, in a cell of 48 formula units, as a film at -1% strain: the number n changes", "Al0.75Sc0.25N with 8 Y on cation sites, in a cell of 48 formula units, as a film: the strain changes"], "method": "Plane-wave PAW DFT in our DFT code, at 0 K, in a neutral periodic cell of 48 formula units, Al28Sc12Y8N48, with a smooth cutoff centred at 570 eV (510 in HSE06). Structures were searched with the learned potential PET-MAD, and relaxed on the forces of r²SCAN+rVV10. The cations are in one fixed quasi-random arrangement. The film is a bulk cell with no surfaces, whose plane is held at this strain from the same composition's stress-free wurtzite phase (positive is tensile). Its height is free. Values in r²SCAN, PBEsol and LDA are each relaxed again in that functional, on its own lattice. Gaps are between the last filled and the first empty level on four k-points that include Γ, after a search for lower electronic states, and HSE06's are on the r²SCAN+rVV10 structures. Optical permittivities and Born charges are by perturbation theory, on k-points that our DFT code refines. The ions' harmonic response, the stiffness and the Berry phases are by finite differences on the k-point (¼, ¼, ¼).", "definitions": "Permittivities are relative and at fixed strain, stiffnesses are at fixed field, and piezoelectric constants are the proper ones. All are those of one domain, with no part from moving walls, hopping defects or a change of phase. Axis 3 is c, from a cation to the anion that it bonds along c, and the tensors are averaged about it. d33f = e33/C33 and e31f = e31 − e33·C13/C33 are a clamped film's, kt² = e33²/(e33² + ε₀·ε33·C33), and the sound speed is the longitudinal one at open circuit. Stiffnesses are the slopes of the stress in the strained state, and C13 is that of σ3. The effective polar frequency is that at which one vibration with all the Born charges' strength would give the ions' part of the permittivity. The shifts are means along axis 3, for a field or a strain along it, and linearity is tested only there. Coordinations are Hoppe's effective ones.", "known_errors": ["Mean errors of r²SCAN+rVV10 against measurements at room temperature, with marks that were set beforehand: undoped wurtzites' stiffness, 5% on 15 values (mark 10%); undoped wurtzites' piezoelectric constants, 17% on 6 values (mark 20%); undoped wurtzites' static permittivity, 8% on 5 values (mark 15%); AlScN's stiffness, 5% on 14 values (mark 10%) and 8% on 6 changes with doping (mark 50%); AlScN's piezoelectric constants e, 10% on 11 values (mark 20%) and 22% on 2 changes with doping (mark 50%); AlScN's piezoelectric constants d, 13% on 7 values (mark 30%); d33 in wurtzite alloys other than AlScN, 57% on 4 values (mark 30%), which misses; their gain in d33, 37% on 6 changes with doping (mark 50%); AlN alloys' coupling, 36% on 7 values (mark 30%) and 65% on 2 changes with doping (mark 50%), which misses; AlN alloys' sound speed, 6% on 5 values (mark 7%) and 20% on 3 changes with doping (mark 50%); AlN alloys' static permittivity, 19% on 8 values (mark 20%); wurtzites' optical permittivity, 12% on 11 values (mark 10%) and 37% on 5 changes with doping (mark 50%), which misses.", "For AlN and its alloys alone, the sizes were off by these amounts: static permittivity −35 to +15% (9 values); constants e −13 to +24% (14 values); constants d −22 to +28% (9 values); coupling −4 to +94% (7 values); stiffness −16 to +14% (19 values); optical permittivity −6 to −3% (3 values).", "Most alloys' measured values are films' or resonators', and laboratories differ by up to about half, so that error may not all be the method's. Strained films, GaN's piezoelectric constants and hosts other than AlN, GaN and ZnO weren't checked against measurements.", "Against denser k-meshes, in three alloys, the semilocal permittivities, stiffnesses and e33 moved by 0.2% at most, and the shears' e by under 2%.", "In 8 polar cells VASP, along our DFT code's patterns of shifts, differed on average by 12.6% in the ions' part of ε33, 1.2% in e33 and 0.3% in C33.", "In 12 nitride alloys, the standard deviation between two or three quasi-random arrangements was 0 to 8% in e33, 1 to 12% in d33f and 0 to 5% in ε33."], "phases": {"wurtzite": {"static_permittivity_33": {"r²SCAN+rVV10": 13.7, "r²SCAN": 13.73, "PBEsol": 14.64, "LDA": 14.42}, "static_permittivity_11": {"r²SCAN+rVV10": 10.22, "r²SCAN": 10.25, "PBEsol": 10.78, "LDA": 10.61}, "optical_permittivity_33": {"r²SCAN+rVV10": 5.4, "r²SCAN": 5.38, "PBEsol": 5.94, "LDA": 5.89}, "optical_permittivity_11": {"r²SCAN+rVV10": 5.23, "r²SCAN": 5.21, "PBEsol": 5.71, "LDA": 5.68}, "e33_C_per_m2": {"r²SCAN+rVV10": 2.27, "r²SCAN": 2.18, "PBEsol": 2.42, "LDA": 2.56}, "e31_C_per_m2": {"r²SCAN+rVV10": -0.78, "r²SCAN": -0.76, "PBEsol": -0.79, "LDA": -0.83}, "e15_C_per_m2": {"r²SCAN+rVV10": -0.39, "r²SCAN": -0.37, "PBEsol": -0.38, "LDA": -0.4}, "d33f_pm_per_V": {"r²SCAN+rVV10": 10.84, "r²SCAN": 10.37, "PBEsol": 12.89, "LDA": 13.19}, "e31f_C_per_m2": {"r²SCAN+rVV10": -2.2, "r²SCAN": -2.08, "PBEsol": -2.45, "LDA": -2.63}, "thickness_coupling_kt2_percent": {"r²SCAN+rVV10": 16.9, "r²SCAN": 15.7, "PBEsol": 19.4, "LDA": 20.9}, "C33_GPa": {"r²SCAN+rVV10": 209, "r²SCAN": 211, "PBEsol": 188, "LDA": 194}, "C11_GPa": {"r²SCAN+rVV10": 268, "r²SCAN": 268, "PBEsol": 256, "LDA": 266}, "C12_GPa": {"r²SCAN+rVV10": 149, "r²SCAN": 146, "PBEsol": 145, "LDA": 155}, "C13_GPa": {"r²SCAN+rVV10": 130, "r²SCAN": 128, "PBEsol": 128, "LDA": 137}, "C44_GPa": {"r²SCAN+rVV10": 82, "r²SCAN": 82, "PBEsol": 79, "LDA": 82}, "sound_speed_along_c_km_per_s": {"r²SCAN+rVV10": 8.15, "r²SCAN": 8.14, "PBEsol": 7.84, "LDA": 7.94}, "gap_eV": {"r²SCAN+rVV10": 3.4, "r²SCAN": 3.43, "PBEsol": 2.94, "LDA": 2.92, "HSE06": 4.22}, "lattice_constants_A": {"r²SCAN+rVV10": [3.318, 5.125], "r²SCAN": [3.321, 5.143], "PBEsol": [3.324, 5.099], "LDA": [3.301, 5.043]}, "what_explains_them_in_r²SCAN+rVV10": {"c_over_a": 1.544, "mean_u": 0.394, "least_and_most_buckling_of_a_column_A": [0.3, 0.7], "volume_per_cation_site_A3": 24.43, "density_g_per_cm3": 3.793, "by_element": {"Al": {"coordination": 3.9, "bond_A": 1.91, "bader_charge_e": 2.49, "born_charge_11_33_e": [2.64, 2.72], "shift_against_N_pm_per_MV_per_cm": 0.28, "shift_against_N_pm_per_percent_of_strain": 0.88}, "Y": {"coordination": 4.0, "bond_A": 2.209, "bader_charge_e": 1.96, "born_charge_11_33_e": [3.24, 3.36], "shift_against_N_pm_per_MV_per_cm": 0.46, "shift_against_N_pm_per_percent_of_strain": 2.27}, "Sc": {"coordination": 4.0, "bond_A": 2.088, "bader_charge_e": 1.88, "born_charge_11_33_e": [3.02, 3.28], "shift_against_N_pm_per_MV_per_cm": 0.49, "shift_against_N_pm_per_percent_of_strain": 2.11}, "N": {"coordination": 3.6, "bond_A": 1.965, "bader_charge_e": -2.25, "born_charge_11_33_e": [-2.84, -2.97]}}, "mean_stress_in_the_plane_GPa": -2.5, "effective_polar_frequency_11_33_per_cm": [569, 460], "ions'_part_of_the_permittivity_33": {"linear": 8.3, "between fields of ±1 MV/cm": 8.28}, "with_the_ions_clamped": {"e33_C_per_m2": -0.57, "C33_GPa": 348}, "ions'_part_of_e33_C_per_m2": {"linear": 2.84, "between strains of ±0.5%": 2.85}}}}, "changes": {"from": "Al0.75Sc0.25N with Y on 16.7% of the cation sites, as a (0001) film at 0% biaxial strain", "the wurtzite phase's static permittivity along c": {"r²SCAN+rVV10": -0.66, "r²SCAN": -0.66, "PBEsol": -0.81, "LDA": -0.79, "methods_agree_on_the_sign": "yes"}, "the wurtzite phase's e33, in C/m²": {"r²SCAN+rVV10": -0.27, "r²SCAN": -0.27, "PBEsol": -0.31, "LDA": -0.31, "methods_agree_on_the_sign": "yes"}, "the wurtzite phase's d33 with its plane clamped, in pm/V": {"r²SCAN+rVV10": -2.21, "r²SCAN": -2.18, "PBEsol": -2.99, "LDA": -2.9, "methods_agree_on_the_sign": "yes"}, "the wurtzite phase's thickness coupling kt², in %": {"r²SCAN+rVV10": -3.8, "r²SCAN": -3.8, "PBEsol": -4.7, "LDA": -4.6, "methods_agree_on_the_sign": "yes"}, "the wurtzite phase's C33, in GPa": {"r²SCAN+rVV10": 15, "r²SCAN": 16, "PBEsol": 16, "LDA": 16, "methods_agree_on_the_sign": "yes"}}, "r²SCAN+rVV10_structure_of_the_wurtzite_phase": {"cell_A": [[9.954, 0.0, 0.0], [0.0, 11.494, 0.0], [0.0, 0.0, 10.249]], "fractional_positions": {"Al": "0.0020 0.0028 0.0039; 0.1620 0.2462 0.0153; 0.9942 0.1578 0.2481; 0.1674 0.4114 0.2439; 0.9944 0.0020 0.5006; 0.9970 0.1531 0.7545; 0.0021 0.4888 0.0113; 0.1602 0.9253 0.2566; 0.0080 0.5098 0.5033; 0.1609 0.7570 0.5107; 0.9976 0.6752 0.7581; 0.1588 0.9215 0.7482; 0.3426 0.1663 0.2571; 0.5023 0.4064 0.2627; 0.5139 0.2495 0.4966; 0.3343 0.4957 0.0189; 0.4957 0.7547 0.0082; 0.5029 0.9234 0.2519; 0.4927 0.7531 0.4987; 0.4912 0.9179 0.7582; 0.8446 0.2422 0.0031; 0.6682 0.1681 0.2459; 0.8337 0.2418 0.4986; 0.6740 0.1583 0.7589; 0.8333 0.7588 0.0110; 0.8329 0.9313 0.2470; 0.6636 0.4954 0.5020; 0.8453 0.9199 0.7648", "Y": "0.1630 0.2477 0.4809; 0.1708 0.4187 0.7631; 0.0074 0.6690 0.2356; 0.6670 0.0138 0.5093; 0.8449 0.4021 0.7287; 0.6697 0.4935 0.9958; 0.8330 0.7535 0.4924; 0.6649 0.6801 0.7533", "Sc": "0.1652 0.7552 0.9814; 0.3217 0.9981 0.0095; 0.4956 0.2489 0.9991; 0.3338 0.9892 0.4856; 0.3295 0.1588 0.7445; 0.4970 0.4075 0.7316; 0.3323 0.6798 0.2433; 0.3346 0.5100 0.4767; 0.3341 0.6724 0.7424; 0.6681 0.9969 0.9855; 0.8355 0.4011 0.2613; 0.6564 0.6699 0.2420", "N": "0.0028 0.0022 0.1895; 0.1675 0.2417 0.2100; 0.9782 0.1553 0.4311; 0.1547 0.4313 0.4307; 0.9985 0.9985 0.6906; 0.1477 0.2370 0.6975; 0.0026 0.1628 0.9464; 0.1705 0.4136 0.9819; 0.0051 0.4817 0.1928; 0.1771 0.7789 0.1786; 0.0201 0.6642 0.4496; 0.1455 0.9140 0.4431; 0.0077 0.5267 0.6873; 0.1542 0.7606 0.7064; 0.9839 0.6555 0.9573; 0.1514 0.9280 0.9315; 0.3313 0.0043 0.2198; 0.5006 0.2485 0.2019; 0.3617 0.1652 0.4431; 0.5106 0.4078 0.4505; 0.3284 0.9871 0.6958; 0.5188 0.2289 0.6847; 0.3172 0.1694 0.9504; 0.4750 0.4160 0.9359; 0.3392 0.4893 0.2104; 0.4959 0.7704 0.1892; 0.3245 0.6912 0.4517; 0.5060 0.9032 0.4327; 0.3396 0.5065 0.6752; 0.4906 0.7722 0.6810; 0.3455 0.6562 0.9583; 0.4863 0.9065 0.9414; 0.6626 0.0070 0.1994; 0.8358 0.2313 0.1865; 0.6733 0.1921 0.4266; 0.8411 0.4158 0.4731; 0.6674 0.9916 0.7368; 0.8332 0.2110 0.6805; 0.6808 0.1766 0.9407; 0.8600 0.3990 0.9501; 0.6591 0.4872 0.2105; 0.8243 0.7715 0.1997; 0.6400 0.6537 0.4522; 0.8440 0.9323 0.4294; 0.6632 0.4979 0.6917; 0.8528 0.7671 0.7081; 0.6661 0.6872 0.9749; 0.8518 0.9143 0.9504"}}, "run_times": ["one phase's search with PET-MAD, and its r²SCAN+rVV10 relaxations in our DFT code, 2 runs (96 atoms): 200 to 244 s each on 8 vCPUs (AMD EPYC).", "one phase's r²SCAN+rVV10 relaxations in our DFT code as a clamped film, with starts and steps from PET-MAD (96 atoms): 335 s on 8 vCPUs (Intel Xeon).", "r²SCAN+rVV10 relaxations and responses to fields and strains, for 1 phase, in our DFT code (96 atoms): 1,241 s on 16 vCPUs (Intel Xeon).", "the phases relaxed again in r²SCAN, in our DFT code, with steps from PET-MAD (96 atoms): 92 s on 8 vCPUs (Intel Xeon).", "r²SCAN relaxations and responses to fields and strains, for 1 phase, in our DFT code (96 atoms): 1,513 s on 16 vCPUs (Intel Xeon).", "the phases relaxed again in PBEsol, in our DFT code, with steps from PET-MAD (96 atoms): 94 s on 8 vCPUs (Intel Xeon).", "PBEsol relaxations and responses to fields and strains, for 1 phase, in our DFT code (96 atoms): 673 s on 16 vCPUs (AMD EPYC 9755).", "the phases relaxed again in LDA, in our DFT code, with steps from PET-MAD (96 atoms): 89 s on 8 vCPUs (Intel Xeon).", "LDA relaxations and responses to fields and strains, for 1 phase, in our DFT code (96 atoms): 392 s on 16 vCPUs (Intel Xeon 6975P-C).", "HSE06 single points in our DFT code, with a search for lower electronic states (96 atoms): 178 s on 16 vCPUs (Intel Xeon)."]}